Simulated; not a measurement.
{"material": "P6₃/mmc Ru₂B₃(10-12) on Pmmn Ag₃Sn(001)", "family": "joints between two conductors", "design": {"substrate": "Ag3Sn", "film": "Ru2B3", "fit": 1}, "method": "One abrupt interface between two stoichiometric slabs in vacuum, at 0 K, with the film strained to the substrate. Indices are on the axes of each space group's standard setting. Each crystal was relaxed beforehand in r²SCAN+rVV10 in VASP. The learned potential PET-MAD ranked its faces and endings, and with D3 chose the arrangement, and but for magnetic metals and some other magnets set the film's thinning and inner displacements and each slab's far face, which DFT holds as they are. r²SCAN+rVV10 in our DFT code (PAW, 480 eV, dipole correction) relaxed up to 6 Å on each side of the interface, and the same atoms of each slab alone, for up to three pairs of endings. The values are those of the pair with the highest work of separation less the cost of its two cuts, which is the potential's less what the bare slabs gain in DFT.", "check_against_measurements": {"summary": "The works were compared with published values for 30 pairs. The 6 pairs of solid elements, whose values rest on estimated surface energies, were 0.27 J/m² off (root mean square), but the 24 of a metal on a carbide, nitride or boride, mostly measured as liquid drops and then raised by 28% (the median by which the solid metals' calculated surface energies exceed their liquids' measured surface tensions), were 1.3 J/m² too high on average, and their differences hardly beat predicting none (1.15 against 1.26 J/m²). The work functions of 41 faces, nearly all of elements, were 0.31 eV off, and 0.11 eV too low on average. Works between other compounds, and the distance, are unchecked. About a fifth of the library was added after this comparison: most of its magnets, ordered alloys and semimetals, every crystal of over 24 atoms, and those with Pr, Nd or a noble gas.", "properties": {"work of separation": {"bar": "missed, with an error in a change of 1.18 J/m², against a bar of 0.45 and 1.44 for predicting no change", "least_change_taken_as_resolved": "1.45 J/m²"}, "contact potential": {"bar": "missed, with an error in a change of 0.41 eV, against a bar of 0.30 and 0.82 for predicting no change", "least_change_taken_as_resolved": "0.45 eV"}}}, "warnings": ["Nothing tests how far the two crystals would react in time, or whether this interface could be grown. Other faces, endings or oxygen contents can give very different values."], "caution": "Some of these results are doubtful; see the notes after them.", "substrate": {"formula": "Ag3Sn", "space_group": "Pmmn", "lattice_lengths_A": [4.764, 6.022, 5.165], "face": "(001)", "cells_in_the_ending": 1, "outer_planes_before_relaxing": "AgSn, Ag₂ at 0.9 Å, Ag₂ at 2.6 Å", "on_the_relaxed_bare_face": "each element's outermost atom lies at a depth of 0.0 Å for Sn and 0.2 Å for Ag", "bare_work_function_eV": 4.39}, "film": {"formula": "Ru2B3", "space_group": "P6_3/mmc", "lattice_lengths_A": [2.907, 2.907, 12.76], "face": "(10-12)", "cells_in_the_ending": 1, "outer_planes_before_relaxing": "RuB, RuB at 0.6 Å, RuB₂ at 1.2 Å, RuB₂ at 1.9 Å (the cut goes through a plane of RuB₂, and leaves it partly filled, with RuB)", "on_the_relaxed_bare_face": "each element's outermost atom lies at a depth of 0.0 Å for Ru and 0.3 Å for B", "note": "The lattice lengths are the unstrained crystal's, and the bare levels the strained film's.", "bare_work_function_eV": 4.78}, "fit": "2 cells of Ru₂B₃(10-12) on 3 of Ag₃Sn(001), with [1-210] along [010], in 86.1 Å² and 172 atoms; the film is strained by +4.2% and +3.6% in the plane and −2.6% along its normal", "values": {"work_of_separation_J_per_m2": 2.48, "shortest_distance_across_A": 2.37, "contact_potential_eV": 0.39}, "standard_errors": {}, "definitions": {"work_of_separation_J_per_m2": "The energy to part the interface into two relaxed slabs, with the film still strained.", "shortest_distance_across_A": "The shortest distance between an atom of the substrate and one of the film.", "contact_potential_eV": "The film's work function less the substrate's, on the bare faces that join."}, "search": ["the learned potential PET-MAD, with D3's dispersion, relaxed 30 placings of 3 pairs of endings, and has a work of separation of 2.62 J/m² for this one", "Ag₃Sn ends, before relaxing and in one cell of its face, in AgSn, Ag₂ at 0.9 Å, Ag₂ at 2.6 Å", "Ru₂B₃ ends, before relaxing and in one cell of its face, in RuB, RuB at 0.6 Å, RuB₂ at 1.2 Å, RuB₂ at 1.9 Å (the cut goes through a plane of RuB₂, and leaves it partly filled, with RuB)"], "other_endings": ["in the same DFT with Ru₂B₃ ending in RuB₂, RuB₂ at 0.9 Å, RuB at 1.4 Å, RuB at 2.0 Å (the cut goes through a plane of RuB₃, and leaves it partly filled, with RuB₂), which ranks 0.12 J/m² behind: contact potential +0.64 eV and work of separation 2.39 J/m², with a bare work function of 5.03 eV for Ru₂B₃ and B–Ag nearest across (its joined cell's furthest atom, of Sn, moved 0.57 Å; less sure, for a rearranged bare slab)", "in the same DFT with Ru₂B₃ ending in RuB, RuB₂ at 0.7 Å, RuB₂ at 1.4 Å, RuB at 2.0 Å (the cut goes through a plane of Ru₂B, and leaves it partly filled, with RuB), which ranks 0.31 J/m² behind: contact potential +0.52 eV and work of separation 2.24 J/m², with a bare work function of 4.92 eV for Ru₂B₃ and B–Sn nearest across (its joined cell's furthest atom, of Sn, moved 1.40 Å; less sure, for a rearranged joined cell, a rearranged bare slab and the start of a reaction or of mixing)"], "bonding": "shortest distance across 2.37 Å (B–Ag, the film's atom first); contacts within 1.17 times their covalent radii and 0.7 Å of both atoms' shortest: B–Ag 7.0 per nm² at 2.37–2.53 Å, B–Sn 4.6 per nm² at 2.46–2.59 Å, Ru–Sn 8.1 per nm² at 2.70–3.03 Å, Ru–Ag 17.4 per nm² at 2.75–3.07 Å", "structure": {"cell_A": [[0.0, 6.022, 0.0], [-14.291, 0.0, 0.0], [0.0, 0.0, 40.32]], "symbols": "Sn Ag Ag Ag Ag Ag Ag Sn Sn Ag Ag Ag Ag Ag Ag Sn Sn Ag Ag Ag Ag Ag Ag Sn Sn Ag Ag Ag Ag Ag Ag Sn Sn Ag Ag Ag Ag Ag Ag Sn Sn Ag Ag Ag Ag Ag Ag Sn Sn Ag Ag Ag Ag Ag Ag Sn Sn Ag Ag Ag Ag Ag Ag Sn Sn Ag Ag Ag Ag Ag Ag Sn B Ru B B Ru B B Ru Ru B B Ru B B Ru B B Ru Ru B B Ru B B Ru B B Ru Ru B B Ru B B Ru B B Ru Ru B B Ru B B Ru B B Ru Ru B B Ru B B Ru B B Ru Ru B B Ru B B Ru B B Ru Ru B B Ru B B Ru B B Ru Ru B B Ru B B Ru B B Ru Ru B B Ru B B Ru B B Ru Ru B", "substrate_atoms": 72, "positions_from_the_learned_potential_A": [[-7.14, 0.0, 7.29], [-7.14, 3.01, 7.52], [-9.52, 1.47, 8.16], [-9.53, 4.55, 8.17], [-7.14, 1.47, 9.91], [-7.14, 4.54, 9.92], [-9.53, 6.02, 10.72], [-9.53, 3.01, 10.77], [-7.15, 0.0, 12.5], [-7.15, 3.01, 12.52], [-9.53, 1.5, 13.37], [-9.53, 4.52, 13.37], [-7.15, 1.51, 15.05], [-7.15, 4.52, 15.05], [-9.53, 0.0, 15.9], [-9.53, 3.01, 15.92], [-7.01, 6.02, 17.84], [-7.0, 3.01, 17.84], [-9.4, 1.51, 18.37], [-9.42, 4.54, 18.34], [-7.0, 1.44, 20.8], [-6.99, 4.59, 20.92], [-9.48, 0.0, 20.73], [-9.45, 3.07, 20.73], [-2.38, 0.0, 7.29], [-2.38, 3.01, 7.52], [-4.76, 1.47, 8.16], [-4.76, 4.55, 8.17], [-2.38, 1.47, 9.91], [-2.38, 4.54, 9.92], [-4.77, 6.02, 10.72], [-4.76, 3.01, 10.77], [-2.38, 0.0, 12.5], [-2.38, 3.01, 12.52], [-4.76, 1.5, 13.37], [-4.76, 4.52, 13.37], [-2.38, 1.51, 15.05], [-2.38, 4.52, 15.05], [-4.76, 0.0, 15.9], [-4.76, 3.01, 15.92], [-2.49, 6.01, 17.72], [-2.52, 3.01, 17.75], [-4.79, 1.5, 18.89], [-4.81, 4.51, 18.91], [-2.28, 1.44, 20.25], [-2.29, 4.53, 20.25], [-4.52, 6.0, 21.49], [-4.63, 2.98, 21.54], [-11.91, 0.0, 7.29], [-11.91, 3.01, 7.52], [-14.29, 1.47, 8.16], [-14.29, 4.55, 8.17], [-11.91, 1.47, 9.91], [-11.91, 4.54, 9.92], [-0.0, 6.02, 10.72], [-0.0, 3.01, 10.77], [-11.91, 0.0, 12.5], [-11.91, 3.01, 12.52], [0.0, 1.5, 13.37], [0.0, 4.52, 13.37], [-11.91, 1.51, 15.05], [-11.91, 4.52, 15.05], [0.0, 0.0, 15.9], [0.0, 3.01, 15.92], [-11.9, 0.0, 17.62], [-11.89, 3.0, 17.61], [-0.04, 1.51, 18.39], [-0.04, 4.5, 18.39], [-11.86, 1.45, 20.04], [-11.85, 4.51, 20.04], [-14.15, 6.0, 20.8], [-14.16, 3.01, 20.89], [-10.85, 5.98, 33.03], [-9.38, 4.47, 32.86], [-4.31, 1.45, 32.68], [-3.6, 5.97, 32.56], [-12.99, 5.98, 32.34], [-11.46, 4.47, 32.38], [-7.31, 1.46, 32.0], [-5.7, 5.97, 31.73], [-1.6, 5.98, 31.49], [-14.26, 4.47, 31.4], [-10.05, 1.46, 30.94], [-8.36, 5.98, 30.71], [-3.63, 5.98, 30.73], [-2.56, 4.47, 30.26], [-12.11, 1.46, 30.18], [-10.45, 5.98, 29.96], [-6.33, 5.98, 29.74], [-4.65, 4.47, 29.44], [-0.57, 1.46, 29.23], [-13.17, 5.98, 28.98], [-9.06, 5.97, 28.69], [-7.38, 4.47, 28.46], [-2.65, 1.46, 28.43], [-1.59, 5.98, 27.98], [-11.15, 5.97, 27.94], [-9.47, 4.47, 27.69], [-5.37, 1.46, 27.43], [-3.67, 5.98, 27.18], [-13.89, 5.97, 26.94], [-12.2, 4.47, 26.7], [-8.07, 1.46, 26.43], [-6.4, 5.98, 26.19], [-1.68, 5.98, 26.15], [-0.64, 4.47, 25.68], [-10.17, 1.46, 25.68], [-8.45, 5.99, 25.43], [-4.43, 5.98, 25.13], [-2.73, 4.48, 24.93], [-12.95, 1.46, 24.67], [-11.23, 0.0, 24.45], [-7.04, 5.98, 24.09], [-5.44, 4.46, 23.86], [-0.72, 1.46, 23.84], [-13.97, 6.0, 23.27], [-9.12, 5.98, 23.45], [-7.57, 4.47, 23.24], [-3.39, 1.41, 22.95], [-1.82, 5.98, 22.71], [-11.94, 5.96, 22.51], [-10.87, 4.47, 23.42], [-10.85, 2.97, 33.03], [-9.38, 1.46, 32.86], [-4.31, 4.46, 32.68], [-3.6, 2.96, 32.56], [-12.99, 2.97, 32.34], [-11.46, 1.46, 32.38], [-7.31, 4.47, 32.0], [-5.7, 2.96, 31.73], [-1.6, 2.96, 31.49], [-14.26, 1.46, 31.4], [-10.05, 4.47, 30.94], [-8.36, 2.96, 30.71], [-3.63, 2.97, 30.73], [-2.56, 1.46, 30.26], [-12.11, 4.47, 30.18], [-10.45, 2.97, 29.96], [-6.33, 2.97, 29.74], [-4.65, 1.46, 29.44], [-0.57, 4.47, 29.23], [-13.17, 2.97, 28.98], [-9.06, 2.96, 28.69], [-7.38, 1.46, 28.46], [-2.65, 4.47, 28.43], [-1.59, 2.97, 27.98], [-11.15, 2.96, 27.94], [-9.47, 1.45, 27.69], [-5.37, 4.48, 27.43], [-3.67, 2.97, 27.18], [-13.89, 2.97, 26.94], [-12.2, 1.46, 26.7], [-8.07, 4.47, 26.43], [-6.41, 2.97, 26.18], [-1.68, 2.97, 26.15], [-0.63, 1.46, 25.68], [-10.18, 4.47, 25.65], [-8.46, 2.95, 25.43], [-4.43, 2.98, 25.14], [-2.72, 1.46, 24.93], [-12.96, 4.46, 24.67], [-11.24, 2.92, 24.46], [-7.07, 2.96, 24.08], [-5.43, 1.48, 23.87], [-0.72, 4.48, 23.83], [-13.98, 2.95, 23.37], [-9.16, 2.94, 23.43], [-7.54, 1.45, 23.23], [-3.39, 4.55, 22.95], [-1.83, 2.97, 22.7], [-11.94, 2.96, 22.5], [-10.54, 1.41, 22.45]], "relaxed_positions_A": [[-7.14, 0.0, 7.29], [-7.14, 3.01, 7.52], [-9.52, 1.47, 8.16], [-9.53, 4.55, 8.17], [-7.14, 1.47, 9.91], [-7.14, 4.54, 9.92], [-9.53, 6.02, 10.72], [-9.53, 3.01, 10.77], [-7.15, 0.0, 12.5], [-7.15, 3.01, 12.52], [-9.53, 1.5, 13.37], [-9.53, 4.52, 13.37], [-7.15, 1.51, 15.05], [-7.15, 4.52, 15.05], [-9.53, 0.0, 15.9], [-9.53, 3.01, 15.92], [-7.01, 6.01, 17.84], [-7.01, 3.01, 17.77], [-9.4, 1.52, 18.39], [-9.41, 4.54, 18.35], [-7.0, 1.44, 20.77], [-6.99, 4.6, 20.9], [-9.47, -0.0, 20.73], [-9.47, 3.09, 20.76], [-2.38, 0.0, 7.29], [-2.38, 3.01, 7.52], [-4.76, 1.47, 8.16], [-4.76, 4.55, 8.17], [-2.38, 1.47, 9.91], [-2.38, 4.54, 9.92], [-4.77, 6.02, 10.72], [-4.76, 3.01, 10.77], [-2.38, 0.0, 12.5], [-2.38, 3.01, 12.52], [-4.76, 1.5, 13.37], [-4.76, 4.52, 13.37], [-2.38, 1.51, 15.05], [-2.38, 4.52, 15.05], [-4.76, 0.0, 15.9], [-4.76, 3.01, 15.92], [-2.49, 6.01, 17.75], [-2.51, 3.01, 17.75], [-4.8, 1.52, 18.87], [-4.82, 4.49, 18.91], [-2.3, 1.45, 20.27], [-2.3, 4.51, 20.27], [-4.55, 6.0, 21.49], [-4.64, 2.97, 21.6], [-11.91, 0.0, 7.29], [-11.91, 3.01, 7.52], [-14.29, 1.47, 8.16], [-14.29, 4.55, 8.17], [-11.91, 1.47, 9.91], [-11.91, 4.54, 9.92], [-0.0, 6.02, 10.72], [-0.0, 3.01, 10.77], [-11.91, 0.0, 12.5], [-11.91, 3.01, 12.52], [0.0, 1.5, 13.37], [0.0, 4.52, 13.37], [-11.91, 1.51, 15.05], [-11.91, 4.52, 15.05], [0.0, 0.0, 15.9], [0.0, 3.01, 15.92], [-11.91, -0.0, 17.64], [-11.89, 3.0, 17.61], [-0.05, 1.52, 18.41], [-0.04, 4.5, 18.41], [-11.85, 1.46, 20.06], [-11.84, 4.52, 20.07], [-14.14, 6.01, 20.82], [-14.15, 3.0, 20.93], [-10.85, 5.97, 33.08], [-9.38, 4.47, 32.91], [-4.32, 1.45, 32.73], [-3.61, 5.96, 32.6], [-13.0, 5.97, 32.38], [-11.47, 4.47, 32.42], [-7.32, 1.45, 32.05], [-5.7, 5.97, 31.78], [-1.6, 5.97, 31.54], [-14.26, 4.47, 31.44], [-10.05, 1.46, 30.99], [-8.36, 5.97, 30.76], [-3.63, 5.97, 30.77], [-2.57, 4.47, 30.3], [-12.12, 1.46, 30.23], [-10.46, 5.97, 30.0], [-6.34, 5.97, 29.79], [-4.65, 4.47, 29.49], [-0.58, 1.46, 29.27], [-13.18, 5.98, 29.02], [-9.06, 5.97, 28.74], [-7.39, 4.47, 28.5], [-2.66, 1.46, 28.48], [-1.59, 5.98, 28.02], [-11.15, 5.97, 27.98], [-9.48, 4.46, 27.74], [-5.38, 1.46, 27.48], [-3.68, 5.98, 27.23], [-13.9, 5.97, 26.99], [-12.23, 4.47, 26.76], [-8.07, 1.46, 26.47], [-6.41, 5.98, 26.24], [-1.69, 5.98, 26.2], [-0.65, 4.47, 25.73], [-10.17, 1.46, 25.72], [-8.47, 5.98, 25.47], [-4.42, 5.97, 25.19], [-2.74, 4.47, 24.99], [-12.95, 1.46, 24.73], [-11.21, -0.0, 24.5], [-7.03, 5.97, 24.13], [-5.46, 4.46, 23.93], [-0.72, 1.46, 23.88], [-13.98, 6.0, 23.34], [-9.11, 5.95, 23.47], [-7.55, 4.48, 23.24], [-3.39, 1.37, 23.01], [-1.83, 5.98, 22.74], [-11.94, 5.96, 22.56], [-10.9, 4.47, 23.5], [-10.85, 2.96, 33.08], [-9.38, 1.46, 32.91], [-4.32, 4.46, 32.73], [-3.61, 2.95, 32.6], [-13.0, 2.96, 32.38], [-11.47, 1.46, 32.42], [-7.32, 4.46, 32.05], [-5.7, 2.96, 31.78], [-1.6, 2.96, 31.54], [-14.26, 1.46, 31.44], [-10.05, 4.47, 30.99], [-8.36, 2.96, 30.76], [-3.63, 2.96, 30.77], [-2.57, 1.46, 30.3], [-12.12, 4.47, 30.23], [-10.46, 2.96, 30.0], [-6.34, 2.96, 29.79], [-4.65, 1.46, 29.49], [-0.58, 4.47, 29.27], [-13.18, 2.97, 29.02], [-9.06, 2.96, 28.74], [-7.39, 1.46, 28.5], [-2.66, 4.47, 28.48], [-1.59, 2.97, 28.02], [-11.15, 2.96, 27.98], [-9.48, 1.45, 27.74], [-5.38, 4.47, 27.48], [-3.68, 2.96, 27.23], [-13.9, 2.96, 26.99], [-12.22, 1.46, 26.75], [-8.07, 4.47, 26.47], [-6.42, 2.96, 26.24], [-1.68, 2.96, 26.2], [-0.64, 1.46, 25.72], [-10.17, 4.47, 25.71], [-8.47, 2.95, 25.47], [-4.42, 2.97, 25.2], [-2.73, 1.46, 25.0], [-12.97, 4.46, 24.72], [-11.23, 2.92, 24.51], [-7.07, 2.96, 24.11], [-5.45, 1.46, 23.94], [-0.73, 4.47, 23.87], [-13.99, 2.95, 23.41], [-9.17, 2.97, 23.47], [-7.54, 1.44, 23.25], [-3.39, 4.56, 23.0], [-1.87, 2.97, 22.74], [-11.92, 2.96, 22.53], [-10.5, 1.41, 22.44]], "largest_force_eV_per_A": 0.029}, "notes_on_the_results": {"warnings": ["The joined cell has rearranged, moving an atom of B in Ru₂B₃ by 1.5 Å, and another search could end elsewhere.", "Alone, the slab of Ru₂B₃ has rearranged, moving an atom of B by 1.6 Å. Its bare levels are that slab's, and the work is measured against it."]}, "run_times": ["structure search with the learned potential PET-MAD and D3 (172 atoms): 508 s on 16 vCPUs (AMD EPYC).", "r²SCAN+rVV10 relaxation of a slab in our DFT code, 7 runs (72 to 172 atoms): 135 to 789 s each on 16 vCPUs (AMD EPYC).", "r²SCAN+rVV10 single point of a slab in our DFT code, 7 runs (72 to 172 atoms): 59 to 524 s each on 16 vCPUs (AMD EPYC)."]}